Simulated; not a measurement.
{"fragment": "SiHF", "formula": "SiHF", "face": "Mo(110)", "about": "Part of a network of reactions for the thermal atomic layer deposition of Mo on itself. The slab was cut from the crystal at rev-vdW-DF2's lattice (a = 3.149 Å), and is 6.7 Å thick, with its lowest 50% of atoms held. In rev-vdW-DF2's tests of this slab with Cl, CO and an adatom, a finer k-mesh than the energies' moved an energy of adsorption by up to 0.03 eV (1.5%), a wider cell (where the site was the same) by 0.02 eV (0.8%), and more held layers by 0.02 eV (0.9%), where the percentages are of those energies' mean size. ", "method": "Plane-wave PAW DFT. rev-vdW-DF2 made the structures and vibrations, from starts that learned potentials proposed, and r²SCAN+rVV10, optB88-vdW and RPBE are single points on those structures. optB88-vdW is close kin to rev-vdW-DF2, so their agreement shows little, and RPBE has no dispersion, so it binds large fragments too weakly. A star marks what is adsorbed. Each fragment is alone in its cell on a clean face, where a film that grows is crowded and rough. Energies are electronic, with no zero-point energy unless they say so. The slab is Mo64, with its lowest 32 atoms held, in a cell of 1.12 nm² by 22.5 Å, with a dipole correction. Its k-mesh is 2×2 shifted for structures and 3×3 for energies, which are extrapolated from a Gaussian smearing of 0.2 eV. Each energy had a search for lower electronic states. rev-vdW-DF2's also tested for a magnet, and the other methods have spin only where it found one. Free molecules and solids were relaxed in rev-vdW-DF2 too, in cells and meshes of their own, and each method has one cutoff for them and the slab. Atoms count as bonded within 1.22 times the sum of their covalent radii plus 0.1 Å, and hollows of different stacking aren't told apart. Wavenumbers are with the slab held still, so by the reduced mass the stretch of a bond to one of its atoms is too low, by up to about half where that atom is much the lighter.", "search": "The learned potential PET-MAD relaxed 40 starts, which were made by docking it at random sites. It then tried 16 changes to the lowest. Another learned potential relaxed 48 more starts. DFT relaxed 2 of the proposed structures.", "known_errors": ["Against 9 binding energies of H, O and small molecules on Ru, Rh and Ir, derived from measurements, the mean absolute error was 0.33 eV (29% of the mean size) in rev-vdW-DF2, 0.49 (43%) in r²SCAN+rVV10, 0.33 (29%) in optB88-vdW and 0.29 (25%) in RPBE. In rev-vdW-DF2, all of them were too strong. RPBE's error is mostly that of NH₃ and two alkanes, which it binds too weakly or not at all. In rev-vdW-DF2, 7 differences between them of over 0.2 eV (0.61 on average) were 25% off, and 100% had the right sign. So rev-vdW-DF2 missed our pass mark (0.2 eV and 25%, with differences under 50% off and 85% right in sign). Trends between faces are barely tested. No measured case had a halogen, a precursor or a large ligand, or was on Mo or a compound.", "A random 75 early fragments were searched again, about three times as hard and from another seed. In rev-vdW-DF2 that found a state over 0.1 eV lower (3% of a mean formation energy) in 6 of them, by at most 0.8 eV. The larger ones among them had had about 50 to 65 starts on PET-MAD, where later ones have 112."], "first_starts_that_became_something_else_on_PET-MAD": {"SiF* + H*": 29, "F* + H* + Si*": 1, "SiH* + F*": 1}, "formation_energy_eV": {"reaction": "HF(g) + SiH4(g) → SiHF* + 2 H2(g)", "rev-vdW-DF2": -2.92, "r²SCAN+rVV10": -3.16, "optB88-vdW": -2.85, "RPBE": -2.41, "range": "0.75 eV, 26% of their mean size (0.31 eV without RPBE)", "signs": "agree"}, "in_rev-vdW-DF2": {"bonded": "Si to 4 Mo; H to 1 Mo", "bonds_to_the_slab_Å": {"Si2–Mo(s)": [2.45, 2.46, 2.85, 2.89], "H3–Mo(s)": [1.83]}, "own_bonds_Å": {"F1–Si2": 1.61, "Si2–H3": 1.71}, "bader_charge_e": -0.47, "bader_charges_e": {"F1": -0.86, "Si2": 0.9, "H3": -0.51}, "work_function_eV": {"clean": 4.84, "with_it": 5.12}, "d_band_centre_of_the_bonded_atoms_when_clean_eV": -0.21, "largest_move_of_a_slab_atom_Å": 0.07, "wavenumbers_cm-1": "33 123 137 238 249 289 847 1040 1541", "poses_and_their_eV_above_it_on_the_structures_mesh": [["Si to 4 Mo; H to 1 Mo", 0.0], ["Si to 4 Mo; H to 1 Mo", 0.15]], "structure_Å": "F1 0.00 0.00 3.47; Si2 -0.04 -0.05 1.86; H3 -1.10 -1.40 1.86; Mo(s) -1.87 1.26 0.05; Mo(s) -1.00 -1.38 0.03; Mo(s) 0.87 1.27 0.01; Mo(s) 1.78 -1.32 0.06"}, "run_times": ["a search for a fragment's poses with the learned potential PET-MAD (67 atoms): 96 s on 16 vCPUs (AMD EPYC).", "relaxations with a learned potential, and not DFT (67 atoms): 8 s on one shared H100.", "rev-vdW-DF2 relaxation of a slab, 3 runs (64 to 67 atoms): 29 to 62 s each on 16 vCPUs (AMD EPYC).", "rev-vdW-DF2 single point on a slab, with a search for lower electronic states, 3 runs (64 to 67 atoms): 19 to 242 s each on 16 vCPUs (AMD EPYC).", "r²SCAN+rVV10 single point on a slab, with a search for lower electronic states, 2 runs (64 to 67 atoms): 123 to 146 s each on 16 vCPUs (AMD EPYC).", "optB88-vdW single point on a slab, with a search for lower electronic states, 2 runs (64 to 67 atoms): 37 to 43 s each on 16 vCPUs (AMD EPYC).", "RPBE single point on a slab, with a search for lower electronic states, 2 runs (64 to 67 atoms): 32 to 36 s each on 16 vCPUs (AMD EPYC).", "rev-vdW-DF2 force constants of an adsorbate by finite differences in the DFT code (67 atoms): 181 s on 16 vCPUs (AMD EPYC)."]}